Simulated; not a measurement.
{"formula": "MgZnTe2", "space_group": "I-42d", "property": "band gap's change with temperature", "method": {"name": "the non-adiabatic theory of Allen, Heine and Cardona, with r²SCAN's electrons and harmonic phonons from displaced atoms in a supercell, and a learned potential's thermal expansion", "program": "VASP 6.6.1, with our DFT code for the Born charges, the electronic permittivity and the expansion's effect on the gap; UPET 0.3.1 for the learned potentials; phonopy 4.13.0 to test the phonons; and our own scripts for the force constants, the longest polar waves, Fröhlich's estimate and the expansion", "known_error": "In our tests on tetrahedral group IV, III–V and II–VI semiconductors, 12 slopes near 300 K were typically 12% off measurement, mostly too gentle, and 15 zero-point shifts 40% off (most against the values in Miglio et al., arXiv:2011.12765), mostly too large in size, but other crystals may err far more: in LiH the method missed nearly all of the gap's measured fall from 0 to 300 K."}, "notes": ["Each shift, and each change of the cell, is from the static crystal, whose atoms are at rest. A band edge's shift is positive upward in energy. The edges' wave vectors are the ground state's, and a real or warm crystal may order its valleys otherwise. Excitons, spin–orbit coupling and the phonons' anharmonicity are left out.", "The thermal expansion is by the quasi-harmonic approximation to first order, in the learned potential PET-OMAD, on a structure that the potential relaxed and DFT didn't. Its strains are put on the cell that is given, and DFT gives their effect on the gap.", "Such potentials' expansions are typically 10 to 20% off measurement, and sometimes far more, and they often err on which axis expands more.", "The phonons were calculated in one supercell, of 64 atoms and with one wave vector for its electrons, and interpolated to a mesh of 16×16×16, with a correction for longer polar waves.", "The interpolation has the atoms' dipoles but not their quadrupoles, which overstates the piezoelectric coupling to sound, and can steepen the gap's fall by a few hundredths of a meV/K.", "With Te, spin–orbit coupling can change an edge and its shift.", "The vibrations are calculated without rVV10, in the cell that was relaxed with it.", "Fröhlich's binding, αħω, is what the field of the polar phonons alone would give a carrier at its band edge, and is only for comparison. Its mass is the square of the mean of √m over directions and over the edge's bands, a polar phonon's energy from the edge.", "The gap at 300 K is the ground state's gap without spin–orbit coupling plus the shift, so it has that gap's error.", "The remaining notes are on the crystal's structure and ground state.", "The gap in r²SCAN+rVV10 is typically 20 to 30% too narrow, by our tests.", "With spin–orbit coupling a gap in r²SCAN+rVV10 is usually too narrow, so it needn't be nearer the real one than the gap without."], "values": {"slope_at_300_K_meV_per_K": -0.65, "zero_point_shift_meV": -88, "shift_at_300_K_meV": -235, "change_from_0_to_300_K_meV": -147, "band_gap_at_300_K_in_r²SCAN+rVV10_eV": 2.2, "by_vibrations_at_a_fixed_lattice": {"slope_at_300_K_meV_per_K": -0.55, "zero_point_shift_meV": -66, "shift_at_300_K_meV": -195}, "by_thermal_expansion": {"slope_at_300_K_meV_per_K": -0.11, "zero_point_shift_meV": -22, "shift_at_300_K_meV": -39}, "valence_edge_at_a_fixed_lattice": {"at": "Γ", "slope_at_300_K_meV_per_K": 0.27, "zero_point_shift_meV": 37, "shift_at_300_K_meV": 98}, "conduction_edge_at_a_fixed_lattice": {"at": "Γ", "slope_at_300_K_meV_per_K": -0.28, "zero_point_shift_meV": -29, "shift_at_300_K_meV": -98}, "frohlich_coupling": {"hole": 0.82, "electron": 0.4}, "frohlich_binding_meV": {"hole": 24, "electron": 12}, "frohlich_mass_m_e": {"hole": 0.7, "electron": 0.16}, "mean_electronic_permittivity": 6.2, "mean_static_permittivity": 8.6, "mean_polar_phonon_meV": 30, "mean_phonon_meV": 18, "rms_displacement_along_one_axis_pm": {"Mg": {"0 K": 6.2, "300 K": 13.1}, "Zn": {"0 K": 5.1, "300 K": 12.9}, "Te": {"0 K": 4.1, "300 K": 11.4}}, "volume_change_in_a_learned_potential_percent": {"0 K": 0.46, "300 K": 0.86}, "axes_change_at_300_K_in_a_learned_potential_percent": {"a": 0.24, "c": 0.38}}, "structure": {"cell": {"a": 6.289, "c": 12.42}, "sites": [["Mg", "4a", 0, 0, 0], ["Zn", "4b", 0, 0, 0.5], ["Te", "8d", 0.2686, 0.25, 0.125]], "relaxed_in": "r²SCAN+rVV10", "starting_structure": "a calculated one from the Alexandria database"}, "ground_state": {"method": "r²SCAN+rVV10", "program": "our DFT code", "energy_above_hull_meV_per_atom": 16, "band_gap_eV": 2.44, "band_gap_with_spin_orbit_eV": 2.18, "magnetic_order": "none"}, "notes_on_the_results": {"notes": ["A second learned potential, PET-MAD, gives its own expansion, likewise of a structure that it relaxed, which moves the gap by −19 meV at 0 K and −39 meV at 300 K, with a slope of −0.171 meV/K.", "Halving that mesh moves the shifts at 0 and 300 K by 9 and 1 meV, and the slope by 0.03 meV/K.", "In VASP's runs for the vibrations, the gap between the wave vectors of the ground state's edges is 2.47 eV before any shift."]}, "run_times": {"this_property": ["Our DFT code, r²SCAN single point (8 atoms, 75 k-points): 13 s on 4 vCPUs (Intel Xeon).", "Our DFT code, r²SCAN DFPT permittivity and Born charges with their ground state (8 atoms, 75 k-points, further k-points of its own for the field's response): 21 s on 16 vCPUs (AMD EPYC).", "The learned potential PET-OMAD, relaxation, and quasi-harmonic phonons in supercells (8-atom unit cell): 2.2 min on 4 vCPUs (AMD EPYC).", "Our DFT code, r²SCAN+rVV10 single point, 7 runs (8 atoms, 147 k-points): 10 to 19 s each on 4 vCPUs, summing to 95 s.", "Our DFT code, r²SCAN+rVV10 single point with band energies, 7 runs (8 atoms, 36 k-points, bands at 31 k-points): 12 to 20 s each on 4 vCPUs, summing to 2.1 min.", "The learned potential PET-MAD, relaxation, and quasi-harmonic phonons in supercells (8-atom unit cell): 3.4 min on 4 vCPUs (AMD EPYC)."]}}